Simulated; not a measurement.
{"formula": "LiGaW2O8", "space_group": "P2/c", "property": "point defect", "of": {"defect": "N on O's site", "site": ["O", "4g", 0.3861, 0.1186, 0.9105]}, "method": {"name": "DD-RSH-CAM supercell at one k-point, with the atoms held where r²SCAN left them after a search in PBEsol, and corrected for its size", "program": "VASP 6.6.1, with our DFT code for the band gap and the permittivities, and pydefect 0.10.1 for the correction", "known_error": "Four deep acceptors' levels were 0.4 to 1.2 eV deeper than measured."}, "notes": ["The remaining notes are on the crystal's structure and ground state.", "A real form can lie above another if it is made at high pressure or temperature. DFT can also misrank two forms, as r²SCAN puts rutile above anatase, and hcp Co above bcc.", "In a wide-gap oxide of Ti, V, Nb, Ta, Mo or W, the gap in r²SCAN is typically 0 to 15% below the measured edge of absorption, by our tests."], "caution": "Some of these results are doubtful; see the notes after them.", "structure": {"cell": {"a": 9.3, "b": 5.665, "c": 4.884, "beta": 90.41}, "sites": [["Li", "2e", 0, 0.16, 0.25], ["Ga", "2f", 0.5, 0.1681, 0.25], ["W", "4g", 0.2498, 0.316, 0.7429], ["O", "4g", 0.1278, 0.1203, 0.6007], ["O", "4g", 0.1524, 0.4005, 0.0589], ["O", "4g", 0.3698, 0.3799, 0.426], ["O", "4g", 0.3861, 0.1186, 0.9105]], "relaxed_in": "r²SCAN", "starting_structure": "a calculated one from the Materials Project"}, "values": {"host_band_gap_eV": 5.9, "stable_charges": null, "transition_levels": [{"charges": "+3/+2", "above_valence_band_eV": 2.05, "below_conduction_band_eV": 3.85}, {"charges": "+2/0", "above_valence_band_eV": null, "below_conduction_band_eV": null}, {"charges": "0/-1", "above_valence_band_eV": 2.86, "below_conduction_band_eV": 3.04}]}, "ground_state": {"method": "r²SCAN", "program": "our DFT code", "energy_above_hull_meV_per_atom": 7, "magnetic_order": "none"}, "notes_on_the_results": {"notes": ["Charges from +3 to −1 were calculated, in a supercell of 96 atoms whose images lie 10.9 Å apart. There, at one mean-value k-point, away from Γ, VASP relaxed 18 defect structures with PBEsol, and then, with r²SCAN, the best at each charge that the defect held. A relaxation stops, often at its first step in the second functional, once it is predicted to gain under 4 meV more in the first or 8 meV in the second, and that gain is counted. One that runs out of steps may have up to 50 meV left. The size correction (after Kumagai and Oba) uses a static permittivity of 13 to 21 by axis. Of three sites it is on the one that is lowest at a charge of −1, by 0.18 and 0.28 eV in PBEsol. Its other charges were started only there, and on another site its levels may differ. Of the four sites that O has, only three were calculated.", "VASP then ran DD-RSH-CAM on six of the defect's structures and on the perfect cell, with the atoms held. Those are the states that were stable in r²SCAN or might become so, and the hybrid hasn't tested any other charge. The valence-band top is the perfect cell's highest level, moved by r²SCAN's step from its k-point to the true top, and the gap of 5.9 eV is DD-RSH-CAM's by our DFT code. These values leave out spin–orbit coupling, which narrows the ground state's gap by 0.02 eV. DD-RSH-CAM's share of exact exchange falls from 100% at short range to 23% at long range, which is the inverse of the crystal's electronic permittivity, and is half way between at 0.3 Å. Where a band edge is made of d levels whose shell isn't full, DD-RSH-CAM's gap can be far too wide: by 1 to 3 eV in the monoxides from MnO to NiO (Liu et al., 2020, J. Phys.: Condens. Matter 32, 015502). In our tests it is 0.7 eV too wide in TiO₂, whose shell is empty, and in LiCoO₂, whose cobalt has no moment, it is 6.5 eV where HSE06 gives 4.2.", "At a charge of +1 it was run only without spin, between two states that have spin. So a lower state there may have been missed, and the level that skips it isn't settled.", "As the Fermi level rises through the gap, the defect's charge seems to go from +3 to +2, then 0, then −1. (+3/+2) lies 2.05 eV above the valence-band top and 3.85 eV below the conduction-band bottom. (+2/0) isn't settled, and came out 2.56 eV above the valence-band top and 3.34 eV below the conduction-band bottom. It takes more than one electron at once, but there the charge +1 lies 0.04 eV higher, so near that a negative U isn't shown. (0/−1) lies 2.86 eV above the valence-band top and 3.04 eV below the conduction-band bottom.", "Counting from the valence-band top, the study from r²SCAN's energies, in HSE06's gap of 4.7 eV, has (+3/+2) at 1.26 eV; (+2/0) at 1.67 eV; (0/−1) at 2.01 eV. That puts (+3/+2) 3.42 eV, (+2/0) 3.01 eV and (0/−1) 2.67 eV below HSE06's conduction-band bottom.", "At a charge of −1, it has 1 W at 1.81 Å and 2 Ga at 1.96 to 2.02 Å, where O had 1 W at 1.87 Å and 2 Ga at 1.98 to 2.09 Å. At a charge of 0, with one unpaired electron and 63% of the atoms' spin on one N, it has 1 W at 1.98 Å and 2 Ga at 1.99 to 2.05 Å, where O had 1 W at 1.87 Å and 2 Ga at 1.98 to 2.09 Å. At a charge of +2, with one unpaired electron and 51% of the atoms' spin on one N, it has 1 O at 1.32 Å and 1 Ga at 2.16 Å, where O had 1 W at 1.87 Å and 2 Ga at 1.98 to 2.09 Å (of which 1 Ga is now 2.50 Å away and 1 W is now 2.15 Å away), and lies 0.5 Å off the site, and one O atom has moved 1.1 Å towards the defect's site. At a charge of +3, it has 1 O at 1.24 Å, where O had 1 W at 1.87 Å and 2 Ga at 1.98 to 2.09 Å (of which 2 Ga are now 2.21 to 2.82 Å away and 1 W is now 2.21 Å away), and lies 0.7 Å off the site, and one O atom has moved 1.1 Å towards the defect's site.", "At a charge of +3, DD-RSH-CAM leaves a force of 2.8 eV/Å, net of any in the perfect cell, on an atom, so that state might gain up to some tenths of an eV by relaxing.", "No charge more positive than +3 was calculated, though it may reach one, so a level may be missing. Only the nearest neighbours are listed, so longer bonds may be left out.", "The remaining notes are on the crystal's structure and ground state.", "The crystal lies 7 meV per atom above another structure of this formula, one built by analogy with a form of LiInW₂O₈, in space group C2/c."]}, "run_times": {"this_property": ["Our DFT code, r²SCAN DFPT permittivity and Born charges with their ground state (24 atoms, 36 k-points, further k-points of its own for the field's response): 14 s on 16 vCPUs (AMD EPYC).", "Our DFT code, RPA@r²SCAN dielectric matrix at one q-point with its ground state (24 atoms, 4 k-points, 1,073 empty bands, 150 eV screening cutoff): 53 s on 16 vCPUs (Intel Xeon).", "Our DFT code, DD-RSH-CAM single point (24 atoms, 24 k-points): 1.7 min on 16 vCPUs (Intel Xeon).", "Our DFT code, DD-RSH-CAM's screened stand-in single point with band energies (24 atoms, 24 k-points, bands at 5 k-points): 2.5 min on 16 vCPUs (Intel Xeon).", "Our DFT code, r²SCAN single point (24 atoms, 36 k-points): 10 s on 4 vCPUs (AMD EPYC).", "Our DFT code, HSE06 single point with band energies (24 atoms, 24 k-points, bands at 5 k-points): 92 s on 16 vCPUs (AMD EPYC).", "Our DFT code, r²SCAN single point with band energies (24 atoms, 72 k-points, bands at 4 k-points): 18 s on 4 vCPUs (AMD EPYC).", "Our DFT code, r²SCAN DFPT Γ-point phonons, permittivity and Born charges with their ground state (24 atoms, 36 k-points, further k-points of its own for the field's response): 53 s on 16 vCPUs (AMD EPYC).", "pydefect, finite-size charge corrections, 28 runs: 2 to 3 s each on 4 vCPUs, summing to 57 s.", "Its runs, timed or not, include those on the perfect crystal, and the semilocal search for the defect's structures."]}}